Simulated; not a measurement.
{"material": "HfO2 with Ce on 3.12% of the cation sites, stress-free", "wanted": "its permittivity, stiffness and piezoelectric constants", "series": ["Fluorite oxides with 1 Ce on cation sites, in a cell of 32 formula units, stress-free: the host changes", "HfO2 with 1 X on cation sites, in a cell of 32 formula units, stress-free: the element X changes", "HfO2 with n Ce on cation sites, in a cell of 32 formula units, stress-free: the number n changes"], "method": "Plane-wave PAW DFT in our DFT code, at 0 K, in a neutral periodic cell of 32 formula units, Hf31CeO64, with a smooth cutoff centred at 570 eV (510 in HSE06). Structures were searched with the learned potential PET-MAD, and relaxed on the forces of r²SCAN+rVV10. The cations are in one fixed quasi-random arrangement. The search for the tetragonal phase leans against forms in which Hf and Zr lose their eighth bond, so such a form can lie lower. The cell's edges are relaxed and its angles held, but for the monoclinic one. Values in r²SCAN, PBEsol, LDA and HSE06 are each relaxed again in that functional, on its own lattice. Gaps are between the last filled and the first empty level on four k-points that include Γ, after a search for lower electronic states. Optical permittivities and Born charges are by perturbation theory, on k-points that our DFT code refines. The ions' harmonic response, the stiffness and the Berry phases are by finite differences on the k-point (¼, ¼, ¼), and in HSE06 on those four points.", "definitions": "Permittivities are relative and at fixed strain, stiffnesses are at fixed field, and piezoelectric constants are the proper ones. All are those of one domain, with no part from moving walls, hopping defects or a change of phase. Axes 1, 2 and 3 are x, y and z, which lie along or near each cell's a, b and c. In the polar phase a is the long axis, and c points along the polarisation as counted from the fluorite structure. The tetragonal phase has a cell like the fluorite's, and its fourfold axis is that of its largest shift, which is usually a. d33f is along c, with the plane across it clamped. A mean is a third of the trace. The effective polar frequency is that at which one vibration with all the Born charges' strength would give the ions' part of the permittivity. The shifts are means along axis 3, for a field or a strain along it, and linearity is tested only there. Coordinations are Hoppe's effective ones.", "known_errors": ["Mean errors of r²SCAN+rVV10 against measurements at room temperature, with marks that were set beforehand: monoclinic and polar fluorites' static permittivity, 17% on 4 values (mark 25%); bulk yttria-stabilised zirconia's static permittivity, 21% on 4 values (mark 20%) and 44% on 1 change with doping, which misses; doped tetragonal and cubic films' static permittivity, 41% on 6 values (mark 25%), which misses; yttria-stabilised zirconia's optical permittivity, 9% on 1 value (mark 10%).", "For HfO2 and its alloys alone, the sizes were off by these amounts: static permittivity −31 to +145% (8 values).", "For ZrO2 and its alloys alone, the sizes were off by these amounts: static permittivity −11 to +27% (6 values); optical permittivity +9% (1 value).", "Laboratories differ by up to about half on these permittivities. Stiffnesses, piezoelectric constants, strained films and uncompensated vacancies weren't checked against measurements.", "Against denser k-meshes, in one or two doped cells, the semilocal permittivities, stiffnesses and e33 moved by 0.2% at most, and the shears' e by under 2%, but the one k-point splits tetragonal HfO2's two equal principal values by up to 6%.", "In 16 polar cells VASP, along our DFT code's patterns of shifts, differed on average by 2.9% in the ions' part of ε33, 3.7% in e33 and 0.6% in C33.", "In 3 doped hafnias, the standard deviation between two or three quasi-random arrangements was 0 to 2% in the monoclinic phase's mean static permittivity, 1 to 5% in the polar one's, 18 to 39% in the tetragonal one's and 7 to 43% in e33.", "In 5 doped zirconias, the standard deviation between two or three quasi-random arrangements was 0 to 1% in the monoclinic phase's mean static permittivity, 1 to 10% in the polar one's, 2 to 7% in the tetragonal one's and 3 to 32% in e33."], "doubts": ["Some of these results are doubtful; see the notes after them."], "phases": {"polar orthorhombic (Pca2₁)": {"mean_static_permittivity": {"r²SCAN+rVV10": 21.5, "r²SCAN": 22.2, "PBEsol": 22.9, "LDA": 21.7, "HSE06": 21.4}, "static_permittivity_11_22_33": {"r²SCAN+rVV10": [19.2, 23.3, 22.1], "r²SCAN": [19.7, 24.3, 22.8], "PBEsol": [20.4, 25.3, 23.1], "LDA": [19.5, 24.0, 21.7], "HSE06": [18.8, 23.1, 22.2]}, "mean_optical_permittivity": {"r²SCAN+rVV10": 4.81, "r²SCAN": 4.78, "PBEsol": 5.23, "LDA": 5.25, "HSE06": 4.46}, "e33_C_per_m2": {"r²SCAN+rVV10": -1.46, "r²SCAN": -1.32, "PBEsol": -1.39, "LDA": -1.53, "HSE06": -1.34}, "e31_C_per_m2": {"r²SCAN+rVV10": -1.55, "r²SCAN": -1.81, "PBEsol": -1.51, "LDA": -1.25, "HSE06": -1.85}, "e32_C_per_m2": {"r²SCAN+rVV10": -1.46, "r²SCAN": -1.46, "PBEsol": -1.41, "LDA": -1.37, "HSE06": -1.42}, "e15_C_per_m2": {"r²SCAN+rVV10": -0.22, "r²SCAN": -0.27, "PBEsol": -0.21, "LDA": -0.14, "HSE06": -0.29}, "e24_C_per_m2": {"r²SCAN+rVV10": 0.64, "r²SCAN": 0.63, "PBEsol": 0.68, "LDA": 0.71, "HSE06": 0.54}, "d33_pm_per_V": {"r²SCAN+rVV10": -2.3, "r²SCAN": -1.7, "PBEsol": -2.2, "LDA": -2.8, "HSE06": -1.8}, "d31_pm_per_V": {"r²SCAN+rVV10": -2.4, "r²SCAN": -3.6, "PBEsol": -2.5, "LDA": -1.3, "HSE06": -3.8}, "d32_pm_per_V": {"r²SCAN+rVV10": -1.8, "r²SCAN": -1.7, "PBEsol": -1.9, "LDA": -1.8, "HSE06": -1.5}, "d15_pm_per_V": {"r²SCAN+rVV10": -2.2, "r²SCAN": -3.0, "PBEsol": -2.3, "LDA": -1.4, "HSE06": -3.3}, "d24_pm_per_V": {"r²SCAN+rVV10": 6.6, "r²SCAN": 6.6, "PBEsol": 7.6, "LDA": 7.5, "HSE06": 5.5}, "d33f_pm_per_V": {"r²SCAN+rVV10": -3.64, "r²SCAN": -3.27, "PBEsol": -3.61, "LDA": -3.85, "HSE06": -3.25}, "C11_C22_C33_GPa": {"r²SCAN+rVV10": [404, 414, 401], "r²SCAN": [381, 413, 404], "PBEsol": [386, 396, 385], "LDA": [424, 415, 398], "HSE06": [375, 420, 411]}, "C23_C13_C12_GPa": {"r²SCAN+rVV10": [136, 120, 158], "r²SCAN": [134, 112, 147], "PBEsol": [132, 119, 153], "LDA": [142, 136, 173], "HSE06": [135, 108, 145]}, "C44_C55_C66_GPa": {"r²SCAN+rVV10": [98, 97, 138], "r²SCAN": [96, 91, 133], "PBEsol": [90, 90, 130], "LDA": [95, 99, 140], "HSE06": [98, 89, 132]}, "Hill_bulk_and_shear_moduli_GPa": {"r²SCAN+rVV10": [227, 119], "r²SCAN": [220, 115], "PBEsol": [219, 111], "LDA": [237, 118], "HSE06": [220, 117]}, "gap_eV": {"r²SCAN+rVV10": 2.43, "r²SCAN": 2.38, "PBEsol": 2.13, "LDA": 2.2, "HSE06": 4.16}, "lattice_constants_A": {"r²SCAN+rVV10": [5.241, 5.032, 5.058], "r²SCAN": [5.257, 5.044, 5.074], "PBEsol": [5.238, 5.032, 5.056], "LDA": [5.191, 4.992, 5.012], "HSE06": [5.255, 5.047, 5.075]}, "what_explains_them_in_r²SCAN+rVV10": {"volume_per_cation_site_A3": 33.35, "density_g_per_cm3": 10.421, "by_element": {"Ce": {"coordination": 6.7, "bond_A": 2.256, "bader_charge_e": 2.41, "mean_born_charge_e": 5.46, "shift_against_O_pm_per_MV_per_cm": 0.94, "shift_against_O_pm_per_percent_of_strain": -1.75}, "Hf": {"coordination": 6.8, "bond_A": 2.133, "bader_charge_e": 2.73, "mean_born_charge_e": 5.22, "shift_against_O_pm_per_MV_per_cm": 0.69, "shift_against_O_pm_per_percent_of_strain": -1.04}, "O": {"coordination": 3.4, "bond_A": 2.134, "bader_charge_e": -1.36, "mean_born_charge_e": -2.61}}, "largest_shear_stress_that_the_held_shape_leaves_GPa": 0.3, "anions'_mean_polar_shift_A": 0.284, "effective_polar_frequency_per_cm": 307, "ions'_part_of_the_permittivity_33": {"linear": 17.3, "between fields of ±1 MV/cm": 17.3}, "with_the_ions_clamped": {"e33_C_per_m2": 0.63, "C33_GPa": 450}, "ions'_part_of_e33_C_per_m2": {"linear": -2.08, "between strains of ±0.5%": -2.08}}}, "tetragonal (P4₂/nmc)": {"mean_static_permittivity": {"r²SCAN+rVV10": 77.7, "r²SCAN": 120.9, "PBEsol": 81.5, "LDA": 54.0, "HSE06": 80.7}, "static_permittivity's_principal_values": {"r²SCAN+rVV10": [17.5, 106.0, 109.6], "r²SCAN": [17.4, 167.8, 177.6], "PBEsol": [18.7, 110.4, 115.3], "LDA": [18.9, 70.7, 72.5], "HSE06": [17.7, 112.2, 112.2]}, "mean_optical_permittivity": {"r²SCAN+rVV10": 4.84, "r²SCAN": 4.81, "PBEsol": 5.28, "LDA": 5.32, "HSE06": 4.51}, "Hill_bulk_and_shear_moduli_GPa": {"r²SCAN+rVV10": [207, 73]}, "gap_eV": {"r²SCAN+rVV10": 2.79, "r²SCAN": 2.73, "PBEsol": 2.47, "LDA": 2.5, "HSE06": 4.42}, "lattice_constants_A": {"r²SCAN+rVV10": [5.186, 5.058, 5.058], "r²SCAN": [5.21, 5.07, 5.07], "PBEsol": [5.175, 5.056, 5.056], "LDA": [5.109, 5.015, 5.015], "HSE06": [5.196, 5.069, 5.069]}, "share_of_Hf_and_Zr_with_eight_bonds_of_those_that_vacancies_allow": {"r²SCAN+rVV10": 1.0, "r²SCAN": 1.0, "PBEsol": 1.0, "LDA": 1.0, "HSE06": 1.0}, "what_explains_them_in_r²SCAN+rVV10": {"volume_per_cation_site_A3": 33.18, "density_g_per_cm3": 10.475, "by_element": {"Ce": {"coordination": 7.6, "bond_A": 2.287, "bader_charge_e": 2.42, "mean_born_charge_e": 5.31, "shift_against_O_pm_per_MV_per_cm": 2.61}, "Hf": {"coordination": 6.6, "bond_A": 2.141, "bader_charge_e": 2.74, "mean_born_charge_e": 5.29, "shift_against_O_pm_per_MV_per_cm": 4.09}, "O": {"coordination": 3.3, "bond_A": 2.145, "bader_charge_e": -1.36, "mean_born_charge_e": -2.65}}, "anions'_mean_tetragonal_shift_along_a_b_c_A": [0.26, 0.02, 0.02], "effective_polar_frequency_per_cm": 148, "ions'_part_of_the_permittivity_33": {"linear": 102.8, "between fields of ±1 MV/cm": 99.3}}}, "monoclinic (P2₁/c)": {"mean_static_permittivity": {"r²SCAN+rVV10": 17.8, "r²SCAN": 18.1, "PBEsol": 18.7, "LDA": 17.9, "HSE06": 17.4}, "static_permittivity's_principal_values": {"r²SCAN+rVV10": [14.7, 18.4, 20.2], "r²SCAN": [15.0, 18.7, 20.6], "PBEsol": [15.4, 19.3, 21.4], "LDA": [14.7, 18.5, 20.5], "HSE06": [14.7, 17.8, 19.6]}, "mean_optical_permittivity": {"r²SCAN+rVV10": 4.65, "r²SCAN": 4.61, "PBEsol": 5.03, "LDA": 5.06, "HSE06": 4.3}, "Hill_bulk_and_shear_moduli_GPa": {"r²SCAN+rVV10": [185, 101]}, "gap_eV": {"r²SCAN+rVV10": 2.47, "r²SCAN": 2.42, "PBEsol": 2.18, "LDA": 2.25, "HSE06": 4.2}, "lattice_constants_A": {"r²SCAN+rVV10": [5.272, 5.105, 5.195], "r²SCAN": [5.308, 5.129, 5.192], "PBEsol": [5.283, 5.112, 5.187], "LDA": [5.225, 5.064, 5.153], "HSE06": [5.316, 5.142, 5.183]}, "what_explains_them_in_r²SCAN+rVV10": {"angles_deg": [90.0, 90.0, 99.2], "volume_per_cation_site_A3": 34.51, "density_g_per_cm3": 10.07, "by_element": {"Ce": {"coordination": 6.7, "bond_A": 2.244, "bader_charge_e": 2.41, "mean_born_charge_e": 5.44, "shift_against_O_pm_per_MV_per_cm": 0.57}, "Hf": {"coordination": 6.7, "bond_A": 2.128, "bader_charge_e": 2.72, "mean_born_charge_e": 5.15, "shift_against_O_pm_per_MV_per_cm": 0.5}, "O": {"coordination": 3.4, "bond_A": 2.131, "bader_charge_e": -1.36, "mean_born_charge_e": -2.58}}, "largest_shear_stress_that_the_held_shape_leaves_GPa": 0.2, "effective_polar_frequency_per_cm": 342, "ions'_part_of_the_permittivity_33": {"linear": 13.7, "between fields of ±1 MV/cm": 13.7}}}}, "changes": {"from": "HfO2, stress-free", "the polar phase's mean static permittivity": {"r²SCAN+rVV10": 0.6, "r²SCAN": 0.6, "PBEsol": 0.6, "LDA": 0.6, "HSE06": 0.6, "methods_agree_on_the_sign": "yes"}, "the polar phase's e33, in C/m²": {"r²SCAN+rVV10": -0.06, "r²SCAN": -0.05, "PBEsol": -0.05, "LDA": -0.06, "HSE06": -0.04, "methods_agree_on_the_sign": "yes"}, "the polar phase's d33 with its plane clamped, in pm/V": {"r²SCAN+rVV10": -0.22, "r²SCAN": -0.17, "PBEsol": -0.19, "LDA": -0.21, "HSE06": -0.14, "methods_agree_on_the_sign": "yes"}, "the tetragonal phase's mean static permittivity": {"r²SCAN+rVV10": -1.9, "r²SCAN": -1.2, "PBEsol": -3.9, "LDA": -2.2, "HSE06": -0.6, "methods_agree_on_the_sign": "yes"}, "the monoclinic phase's mean static permittivity": {"r²SCAN+rVV10": 0.5, "r²SCAN": 0.5, "PBEsol": 0.5, "LDA": 0.4, "HSE06": 0.4, "methods_agree_on_the_sign": "yes"}}, "r²SCAN+rVV10_structure_of_the_polar_phase": {"cell_A": [[10.482, 0.0, 0.0], [0.0, 10.065, 0.0], [0.0, 0.0, 10.115]], "fractional_positions": {"Ce": "0.9894 0.9982 0.9959", "Hf": "0.9834 0.9911 0.4999; 0.0155 0.7548 0.7473; 0.0160 0.7580 0.2496; 0.9839 0.4908 0.0007; 0.9825 0.4912 0.5003; 0.0168 0.2613 0.7480; 0.0159 0.2621 0.2548; 0.7629 0.9904 0.7460; 0.7654 0.9904 0.2518; 0.7334 0.7589 0.0005; 0.7339 0.7579 0.4993; 0.7656 0.4904 0.7504; 0.7660 0.4917 0.2494; 0.7313 0.2608 0.0004; 0.7322 0.2580 0.4994; 0.4834 0.9915 0.0000; 0.4831 0.9906 0.5003; 0.5163 0.7574 0.7502; 0.5163 0.7591 0.2497; 0.4842 0.4916 0.0005; 0.4839 0.4910 0.5003; 0.5160 0.2578 0.7503; 0.5158 0.2584 0.2505; 0.2667 0.9895 0.7499; 0.2670 0.9913 0.2512; 0.2360 0.7551 0.9993; 0.2334 0.7584 0.4996; 0.2671 0.4901 0.7497; 0.2669 0.4921 0.2522; 0.2355 0.2623 0.0027; 0.2343 0.2579 0.4999", "O": "0.8637 0.8515 0.8697; 0.8826 0.8540 0.6233; 0.8673 0.8550 0.3758; 0.8765 0.8487 0.1285; 0.9343 0.5862 0.8174; 0.8157 0.5890 0.5693; 0.9340 0.5886 0.3191; 0.8150 0.5874 0.0668; 0.8670 0.3532 0.8754; 0.8821 0.3543 0.6246; 0.8658 0.3558 0.3760; 0.8829 0.3561 0.1265; 0.9277 0.0913 0.8018; 0.8123 0.0862 0.5618; 0.9348 0.0890 0.3165; 0.8099 0.0938 0.0737; 0.6159 0.8943 0.8744; 0.6314 0.8932 0.6235; 0.6164 0.8946 0.3749; 0.6320 0.8966 0.1246; 0.6830 0.6590 0.8186; 0.5661 0.6596 0.5690; 0.6845 0.6611 0.3183; 0.5663 0.6606 0.0693; 0.6164 0.3949 0.8749; 0.6326 0.3940 0.6252; 0.6165 0.3951 0.3749; 0.6320 0.3957 0.1254; 0.6818 0.1594 0.8200; 0.5653 0.1594 0.5702; 0.6823 0.1609 0.3190; 0.5626 0.1627 0.0682; 0.3681 0.8539 0.8749; 0.3827 0.8541 0.6249; 0.3666 0.8549 0.3752; 0.3853 0.8556 0.1247; 0.4337 0.5888 0.8201; 0.3160 0.5888 0.5689; 0.4346 0.5900 0.3198; 0.3175 0.5887 0.0705; 0.3672 0.3541 0.8748; 0.3833 0.3541 0.6247; 0.3671 0.3550 0.3752; 0.3829 0.3555 0.1256; 0.4316 0.0894 0.8189; 0.3155 0.0889 0.5701; 0.4339 0.0894 0.3203; 0.3138 0.0890 0.0696; 0.1229 0.8852 0.8688; 0.1325 0.8946 0.6233; 0.1163 0.8949 0.3749; 0.1406 0.8868 0.1289; 0.1834 0.6556 0.8186; 0.0659 0.6596 0.5681; 0.1834 0.6599 0.3201; 0.0647 0.6614 0.0669; 0.1182 0.3932 0.8763; 0.1331 0.3941 0.6261; 0.1175 0.3959 0.3776; 0.1335 0.4011 0.1273; 0.1766 0.1529 0.8278; 0.0659 0.1616 0.5678; 0.1843 0.1610 0.3204; 0.0686 0.1741 0.0769"}}, "notes_on_the_results": {"doubts": ["The methods disagree widely on the tetragonal phase's mean static permittivity: from 54.0 to 120.9."]}, "run_times": ["one phase's search with PET-MAD, and its r²SCAN+rVV10 relaxations in our DFT code, 3 runs (96 atoms): 235 to 247 s each on 4 vCPUs (AMD EPYC).", "one phase's search with PET-MAD, and its r²SCAN+rVV10 relaxations in our DFT code, 3 runs (96 atoms): 169 to 223 s each on 8 vCPUs (AMD EPYC).", "r²SCAN+rVV10 relaxations and responses to fields and strains, for 3 phases, in our DFT code (96 atoms): 5,924 s on 8 vCPUs (AMD EPYC).", "the phases relaxed again in r²SCAN, in our DFT code, with steps from PET-MAD (96 atoms): 234 s on 4 vCPUs (AMD EPYC).", "r²SCAN relaxations and responses to fields and strains, for 3 phases, in our DFT code (96 atoms): 3,329 s on 8 vCPUs (AMD EPYC).", "the phases relaxed again in PBEsol, in our DFT code, with steps from PET-MAD (96 atoms): 187 s on 4 vCPUs (AMD EPYC).", "PBEsol relaxations and responses to fields and strains, for 3 phases, in our DFT code (96 atoms): 3,076 s on 8 vCPUs (AMD EPYC).", "the phases relaxed again in LDA, in our DFT code, with steps from PET-MAD (96 atoms): 185 s on 4 vCPUs (AMD EPYC).", "LDA relaxations and responses to fields and strains, for 3 phases, in our DFT code (96 atoms): 2,504 s on 8 vCPUs (AMD EPYC).", "HSE06 relaxations and responses to fields and strains, for 3 phases, in our DFT code (96 atoms): 556 s on one H200."]}